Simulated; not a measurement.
{"formula": "HgCdTe2", "space_group": "Cm", "property": "large polarons", "method": {"name": "r²SCAN+rVV10, by Fröhlich's model and Feynman's solution of it, from the band masses, the Born charges and the vibrations at Γ, with the response to a field in r²SCAN", "program": "dft", "known_error": "In our tests on six simple semiconductors and halides, the electrons' coupling lay within 20% of the value that follows from measurements in five (listed by Devreese, arXiv:cond-mat/0004497) and was half of it in CuCl (whose measured phonon we took from memory), and holes, edges of d or f bands and compounds of Pb, Bi or Po weren't tested."}, "notes": ["Spin–orbit coupling is left out. Where an edge is made of the levels of Hg or Te, other than s levels, it can change that carrier's mass severalfold, and the other values change with the mass.", "Masses are in electron masses, at the polar phonons' energy from each band edge, and α is the Fröhlich coupling. The model leaves out short-range forces, which can trap a carrier whatever its α.", "The remaining notes are on the crystal's structure and ground state.", "The ground state's two gaps alone don't show whether spin–orbit coupling has inverted the bands.", "With spin–orbit coupling a gap in r²SCAN+rVV10 is usually too narrow, unless the bands are inverted, so it needn't be nearer the real one than the gap without."], "caution": "Some of these results are doubtful; see the notes after them.", "structure": {"cell": {"a": 17.09, "b": 4.605, "c": 7.965, "beta": 117.7}, "sites": [["Hg", "2a", 0, 0, 0], ["Hg", "2a", 0.25, 0, 0.5845], ["Cd", "2a", 0.4999, 0, 0.4989], ["Cd", "2a", 0.7499, 0, 0.0842], ["Te", "2a", 0.1871, 0, 0.1875], ["Te", "2a", 0.437, 0, 0.77], ["Te", "2a", 0.6866, 0, 0.688], ["Te", "2a", 0.9367, 0, 0.271]], "relaxed_in": "r²SCAN+rVV10", "starting_structure": "a calculated one from the Alexandria database"}, "values": {"electron_frohlich_coupling": null, "electron_polaron_binding_meV": null, "electron_polaron_mass_m_e": null, "hole_frohlich_coupling": null, "hole_polaron_binding_meV": null, "hole_polaron_mass_m_e": null, "mean_longitudinal_polar_phonon_meV": null}, "ground_state": {"method": "r²SCAN+rVV10", "program": "dft", "energy_above_hull_meV_per_atom": 9, "magnetic_order": "none"}, "notes_on_the_results": {"notes": ["A polar vibration is so soft that the coupling depends on small errors in the forces. The lowest polar one lies at 17 cm⁻¹, and its kinetic energy is 71% Hg and 27% Te. Adding (2.5 meV)² to the square of each vibration's energy changes the coupling by more than our limit of 8%.", "ε∞ is 10.11 and ε₀ is 15.0, and 1/ε∞ − 1/ε₀, as a mean over directions, is 0.0323. The longitudinal polar modes that screen most lie between 3 and 19 meV. One mean stands for them only roughly. Of all this, only ε∞ counts as a value.", "Electrons, at Γ: the conductivity mass is 0.033, and α uses ⟨√m⟩² = 0.033. Summed over the polar modes, α is 0.19, and with a mean phonon of 15 meV the length √(ħ/2mω) is 89.5 Å. The polaron is bound by 2.7 meV, and its mass is 0.034. None of these numbers for the electrons counts as a value, since they rest on that soft vibration.", "Holes, at Γ: the conductivity mass is 0.49, and α uses ⟨√m⟩² = 0.44, over 2 bands. Summed over the polar modes, α is 0.68, and with a mean phonon of 15 meV the length √(ħ/2mω) is 24.5 Å. The polaron is bound by 10.0 meV, and its mass is 0.59. With the band's anisotropy, the coupling is taken to add to the polaron's mass as α = 1.03 would in a round band. By direction and band, the masses run from about 0.034 to 1.2 or more, so one mass stands for them only roughly. None of these numbers for the holes counts as a value, since they rest on that soft vibration.", "The lowest vibration at Γ, at 17 cm⁻¹, is too near zero to tell whether the crystal would distort.", "With so narrow a calculated gap, ε∞ and a light band's mass can be far off, and the polarons' values with them.", "The remaining notes are on the crystal's structure and ground state.", "Another structure of this formula, one from the Materials Project in space group R3m, lies 5 meV per atom below the crystal.", "In r²SCAN+rVV10, a gap as narrow as this crystal's is often half the real one, or less."]}, "run_times": {"this_property": ["r²SCAN+rVV10 finite-difference Γ-point phonons with their ground state (8 atoms, 135 k-points): 3.3 min on 16 vCPUs (AMD EPYC).", "r²SCAN DFPT permittivity and Born charges with their ground state (8 atoms, 135 k-points, 675-point k-mesh for the density and further k-points of its own for the field's response): 2.4 min on 16 vCPUs (AMD EPYC).", "r²SCAN+rVV10 single point with band energies (8 atoms, 80 k-points, bands at 105 k-points): 16 s on 16 vCPUs (AMD EPYC).", "Together these used 97 vCPU-minutes."]}}